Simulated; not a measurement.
{"formula": "Zr2RuIn", "space_group": "P2/m", "property": "electric field gradients and quadrupole couplings", "method": {"name": "r²SCAN", "program": "dft", "known_error": "In our tests on 74 crystals, 83 quadrupole couplings of various elements lay typically 10% from the measured ones, and within 25% four times in five, though small ones can be far off."}, "notes": ["The gradients are for atoms at rest. Vzz is the tensor's principal value of largest size. A coupling is the size of eQVzz/h, for the isotope's tabulated quadrupole moment Q (Stone, IAEA, INDC(NDS)-0833, 2021).", "Spin–orbit coupling is left out, which can move the gradients at and beside In. In our tests it moved some heavy elements' by next to nothing, and Bi's in Bi₂Se₃ by over half."], "caution": "Some of these results are doubtful; see the notes after them.", "structure": {"cell": {"a": 3.18, "b": 3.169, "c": 7.916, "beta": 91.61}, "sites": [["Zr", "2m", 0.4818, 0, 0.2113], ["Ru", "1b", 0, 0.5, 0], ["In", "1f", 0, 0.5, 0.5]], "relaxed_in": "r²SCAN", "starting_structure": "a calculated one from the Alexandria database"}, "values": {"sites": {"Zr": {"Vzz_1e21_V_per_m2": 1.07, "asymmetry": 0.77, "isotope": "91Zr", "quadrupole_coupling_size_MHz": 4.56, "highest_NQR_line_MHz": 1.25}, "Ru": {"Vzz_1e21_V_per_m2": 6.98, "asymmetry": 0.27, "isotope": "101Ru", "quadrupole_coupling_size_MHz": 77.6, "highest_NQR_line_MHz": 22.9}, "In": {"Vzz_1e21_V_per_m2": -8.11, "asymmetry": 0.03, "Vzz_axis": "along c", "isotope": "115In", "quadrupole_coupling_size_MHz": 151, "highest_NQR_line_MHz": 25.2}}}, "ground_state": {"method": "r²SCAN", "program": "dft", "energy_above_hull_meV_per_atom": 93, "magnetic_order": "none"}, "notes_on_the_results": {"notes": ["By Löwdin's projections, In's p orbital along the axis of Vzz holds 0.95 electrons, and the two across it 0.77 each on average. These counts move charge from anions to cations, so they compare only between sites with like neighbours, and to about 0.03 electron. In our tests an imbalance of under 0.2 electron followed the gradient poorly.", "At Zr and Ru, a coarser mesh of k-points may change the gradient by up to a quarter, or by 0.04 × 10²¹ V/m² where it is small."]}, "run_times": {"this_property": ["r²SCAN single point with electric field gradients, 2 runs (4 atoms): 27 s (5,054 k-points) and 33 s (12,500 k-points) on 16 vCPUs (AMD EPYC).", "r²SCAN single point (4 atoms, 2,520 k-points): 14 s on 16 vCPUs (AMD EPYC).", "Together these used 20 vCPU-minutes."]}}